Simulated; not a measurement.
{"formula": "BaGa2Si2O8", "space_group": "C2/c", "property": "the electronic and static permittivities, Born charges and optical vibrations at Γ", "method": {"name": "the dielectric response, starting from the crystal as relaxed in PBE+D3", "program": "our DFT code", "run_in": "PBE+D3", "as_run": ["Our DFT code calculated the response to a field and the vibrations at Γ by perturbation theory in PBE+D3, for the relaxed crystal."], "by_quantity": ["birefringence: PBE+D3, of the electrons alone, at long wavelengths; in size", "refractive index: PBE+D3, of the electrons alone, at long wavelengths"], "in_general": "Perturbation theory gives the electronic permittivity and, except in most magnets, the Born charges. Where it can't take the ground state's functional, another stands in. Harmonic vibrations give the ions' part. Against measurements, r²SCAN's electronic permittivity was typically 5% off (HSE06's 2%), at worst 31% high or 66% low, and the top frequency 3%. Across 120 crystals, r²SCAN's static permittivity was typically 4% off below 20, and 21% above. Our DFT code gives the electrons' response and force constants. A repeat uses VASP. Our own scripts take slopes where runs give only forces or Berry phases, impose symmetry and sum rules, find the modes, and apply Gonze and Lee's formulas."}, "notes": ["Our DFT code calculated the response to a field and the vibrations at Γ by perturbation theory in PBE+D3, for the relaxed crystal."], "values": {"electronic_permittivity": 2.86, "static_permittivity": 8.4, "refractive_index": 1.691, "birefringence": 0.018, "lowest_optical_vibration_at_Γ_in_cm⁻¹": 45, "highest_vibration_at_Γ_without_the_longitudinal_shift_in_cm⁻¹": 1040, "highest_vibration_at_Γ_with_the_longitudinal_shift_in_cm⁻¹": 1059}, "structure": {"cell": {"a": 13.549, "b": 13.306, "c": 8.758, "beta": 100.76}, "sites": [["Ba", "8f", 0.1849, 0.2502, 0.2126], ["Ga", "8f", 0.0762, 0.1236, 0.5325], ["Ga", "8f", 0.1299, 0.4343, 0.8837], ["Si", "8f", 0.0767, 0.3618, 0.5182], ["Si", "8f", 0.1448, 0.0709, 0.9035], ["O", "8f", 0.0448, 0.3674, 0.9916], ["O", "8f", 0.061, 0.1177, 0.9974], ["O", "8f", 0.1062, 0.2494, 0.4631], ["O", "8f", 0.1156, 0.4301, 0.3848], ["O", "8f", 0.1351, 0.0508, 0.3944], ["O", "8f", 0.1399, 0.3824, 0.693], ["O", "8f", 0.1446, 0.1206, 0.7332], ["O", "8f", 0.2502, 0.1167, 0.0046]], "relaxed_in": "PBE+D3", "starting_structure": "a measured one from the Crystallography Open Database"}, "notes_on_the_results": {"notes": ["Electronic permittivity ε∞, with the ions held: 2.86 along b, and from 2.83 to 2.89 in the plane of a and c, with a mean of 2.86. Well below the gap and above the vibrations, the mean gives a refractive index of 1.691, and the birefringence is 0.018.", "Born charges in e, as means over directions, with their range over an element's sites: Ba +2.73, Ga +2.76 to +2.79, Si +3.07 to +3.12, O −1.92 to −1.69.", "Static permittivity, with the ions free and the cell held: 8.34 along b, and from 6.69 to 10.3 in the plane of a and c, with a mean of 8.44. Of the 5.58 that the ions add to the mean, 1.17 comes from the vibration at 61 cm⁻¹ (kinetic energy 54% Ba, 27% O and 13% Ga) and 0.61 from that at 96 cm⁻¹ (61% Ba, 22% O and 12% Ga). The lowest vibration that adds 0.1 or more is at 46 cm⁻¹ (57% Ba, 21% O and 15% Ga), and adds 0.18. The polar vibrations' mean frequency, weighted by what each adds and taken over inverse squares, is 97 cm⁻¹.", "Optical vibrations at Γ, without the longitudinal shift, run from 45 to 1040 cm⁻¹, and number 153. The lowest one's kinetic energy is 75% Ba and 17% O, and the highest one's 67% O and 33% Si. With the field that a long polar wave brings, the highest frequency in any direction is 1059 cm⁻¹."]}, "run_times": {"this_calculation": ["Our DFT code, PBE+D3 DFPT Γ-point phonons, permittivity and Born charges with their ground state (52 atoms, 18 k-points): 55 min on 16 vCPUs (Intel Xeon)."]}}